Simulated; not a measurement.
{"formula": "Ni4Cu4Ga", "space_group": "I4/mmm", "property": "Bader charges", "method": {"name": "r²SCAN, with Bader's analysis of the density", "program": "our DFT code", "known_error": "In our tests on over 100 crystals, our DFT code's and VASP's mean charges of an element differed by 0.01 e in the median, and by about 0.3 e at most, in perchlorates, where our DFT code's match a calculation with all the electrons."}, "notes": ["A Bader charge is not an oxidation state: in a salt it's usually smaller, and in an alloy it also counts how the atoms share the space.", "Our own script averages the atoms' charges, and gives any maximum of the density on a bond between two like atoms of a non-metal or metalloid to those atoms.", "Electrons between the atoms, as in an electride, count as an atom's unless the density has a maximum there."], "caution": "The crystal's structure or ground state is in some doubt; see the notes after the results.", "values": {"mean_charges_e": {"Ni": -0.07, "Cu": -0.02, "Ga": 0.36}, "mean_basin_volumes_Å3": {"Ni": 11.2, "Cu": 11.0, "Ga": 11.7}}, "structure": {"cell": {"a": 7.449, "c": 3.623}, "sites": [["Ni", "8i", 0.3372, 0, 0], ["Cu", "8h", 0.331, 0.331, 0], ["Ga", "2a", 0, 0, 0]], "relaxed_in": "r²SCAN", "starting_structure": "a calculated one from the Alexandria database"}, "ground_state": {"method": "r²SCAN", "program": "our DFT code", "energy_above_hull_meV_per_atom": 65, "magnetic_order": "antiferromagnetic", "kind_of_order_is_decided_in_this_method": false}, "notes_on_the_results": {"notes": ["The remaining notes are on the crystal's structure and ground state.", "The magnetic order is undecided, since the lowest states are too close to rank with confidence. Only some starts reach its moments, and DFT often gives such a metal moments that the real one lacks, so this one's may not be real."]}, "run_times": {"this_property": ["Our DFT code, r²SCAN single point with Bader charges (18 atoms, 648 k-points, spin-polarised): 1.8 min on 16 vCPUs (AMD EPYC)."]}}